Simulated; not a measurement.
{"formula": "Nb5Rh4Pd", "space_group": "P4/mmm", "property": "plasma frequency and Fermi velocity", "method": {"name": "r²SCAN", "program": "The DFT code and BoltzTraP2 26.3.1", "known_error": "In our tests on 28 metals, its plasma frequencies missed the measured ones by 13% in the median and were mostly too high, most of all in the magnets Fe and FeSn, at 1.7 and 2.6 times the measured."}, "notes": ["BoltzTraP2 interpolated the bands from 867 irreducible k-points. The sums over the Fermi surface are at 300 K, without spin–orbit coupling. The plasma frequency is Drude's, unscreened. All electrons are taken to have one mean free path λ, which isn't calculated. Correlations that make electrons heavier are left out."], "structure": {"cell": {"a": 2.836, "c": 19.549}, "sites": [["Nb", "1a", 0, 0, 0], ["Nb", "2g", 0, 0, 0.1978], ["Nb", "2g", 0, 0, 0.3949], ["Rh", "2h", 0.5, 0.5, 0.0985], ["Rh", "2h", 0.5, 0.5, 0.2972], ["Pd", "1d", 0.5, 0.5, 0.5]], "relaxed_in": "r²SCAN", "starting_structure": "a calculated one from the Alexandria database"}, "values": {"plasma_frequency_eV": 6.33, "rms_fermi_velocity_1e5_m_per_s": 5.53, "resistivity_times_mean_free_path_1e-16_ohm_m2": 7.15, "lowest_plasma_frequency_eV": 5.34, "highest_plasma_frequency_eV": 6.78, "resistivity_times_mean_free_path_along_best_axis_1e-16_ohm_m2": 6.28, "resistivity_times_mean_free_path_along_worst_axis_1e-16_ohm_m2": 9.91}, "ground_state": {"method": "r²SCAN", "program": "dft", "energy_above_hull_meV_per_atom": 13, "magnetic_order": "none"}, "notes_on_the_results": {"notes": ["The plasma frequency is 6.78 eV in the ab plane and 5.34 along c, with a root mean square of 6.33. On their own k-mesh, these sums have 0.79 states per eV and atom at the Fermi level.", "The resistivity times λ is 6.28 × 10⁻¹⁶ Ω m² in the ab plane and 9.91 along c, with a harmonic mean of 7.15."]}, "run_times": {"this_property": ["r²SCAN single point with band energies (10 atoms, 288 k-points, bands at 70 k-points): 23 s on 4 vCPUs (AMD EPYC).", "r²SCAN single point with band energies, 6 runs (10 atoms, 288 k-points): from 10 s (bands at 155 k-points) to 23 s (bands at 867 k-points) on 16 vCPUs (AMD EPYC), summing to 99 s.", "BoltzTraP2, band interpolation and Boltzmann transport, 4 runs (10 atoms, 14 bands): from 9 s (70 irreducible k-points) to 23 s (867 irreducible k-points) on 4 vCPUs (AMD EPYC), summing to 55 s.", "Together these used 32 vCPU-minutes."]}}